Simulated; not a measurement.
{"formula": "Ca2TiSnSi2O10", "space_group": "P-1", "property": "point defect", "of": {"defect": "Ca vacancy"}, "method": {"name": "HSE06 supercell at one k-point, with the atoms held where r²SCAN left them after a search in PBEsol, and corrected for its size", "program": "VASP 6.6.1, with our DFT code for the band gap and the permittivities, and pydefect 0.10.1 for the correction", "known_error": "This sort of defect wasn't checked systematically, but donors' levels deeper than 0.1 eV were 0.3 eV from measured ones on average, and anion vacancies' 0.5 eV; it binds localised holes less deeply than our study in r²SCAN, by up to 2 eV in the widest gaps."}, "notes": ["Charges from +4 to −2 were calculated, in a supercell of 80 atoms whose images lie 10.1 Å apart. There, at one mean-value k-point, away from Γ, VASP relaxed 46 defect structures with PBEsol, and then, with r²SCAN, the best at each charge that the defect held. A relaxation stops, often at its first step in the second functional, once it is predicted to gain under 4 meV more in the first or 8 meV in the second, and that gain is counted. One that runs out of steps may have up to 50 meV left. The size correction (after Kumagai and Oba) uses a static permittivity of 11 to 21 by axis.", "VASP then ran HSE06 on seven of the defect's structures and on the perfect cell, with the atoms held. Those are the states that were stable in r²SCAN or might become so, and the hybrid hasn't tested any other charge. The valence-band top is the perfect cell's highest level, moved by r²SCAN's step from its k-point to the true top, and the gap of 5.0 eV is HSE06's by our DFT code. These values leave out spin–orbit coupling, which hardly changes the ground state's gap.", "Only the nearest neighbours are listed, so longer bonds may be left out.", "In such a compound of Ti, HSE06's gap may be too wide as well as too narrow, and the levels' depths err with it.", "The remaining notes are on the crystal's structure and ground state.", "In a wide-gap oxide of Ti, V, Nb, Ta, Mo or W, the gap in r²SCAN is typically 0 to 15% below the measured edge of absorption, by our tests."], "caution": "Some of these results are doubtful; see the notes after them.", "structure": {"cell": {"a": 5.462, "b": 5.534, "c": 7.132, "alpha": 104.47, "beta": 103.35, "gamma": 106.02}, "sites": [["Ca", "2i", 0.3334, 0.6666, 0.2245], ["Ti", "1a", 0, 0, 0], ["Sn", "1b", 0, 0, 0.5], ["Si", "2i", 0.3211, 0.6837, 0.7513], ["O", "2i", 0.0799, 0.9243, 0.2405], ["O", "2i", 0.1001, 0.6843, 0.8735], ["O", "2i", 0.2682, 0.3871, 0.5994], ["O", "2i", 0.3222, 0.8879, 0.6206], ["O", "2i", 0.386, 0.2418, 0.0783]], "relaxed_in": "r²SCAN", "starting_structure": "a calculated one from the Materials Project"}, "values": {"host_band_gap_eV": 5.05, "stable_charges": null, "transition_levels": [{"charges": "+3/+1", "above_valence_band_eV": null, "below_conduction_band_eV": null}, {"charges": "+1/-1", "above_valence_band_eV": null, "below_conduction_band_eV": null}, {"charges": "-1/-2", "above_valence_band_eV": 1.56, "below_conduction_band_eV": 3.49}]}, "ground_state": {"method": "r²SCAN", "program": "our DFT code", "energy_above_hull_meV_per_atom": 1, "magnetic_order": "none"}, "notes_on_the_results": {"notes": ["The study in r²SCAN has these doubts. The closed shell at a charge of +2 came out unstable beside a stable open one, from whose structure it wasn't started. So a lower form or spin of it may have been missed, and its energy and levels aren't settled. The closed shell at a charge of 0 came out unstable beside a stable open one, from whose structure it wasn't started. So a lower form or spin of it may have been missed, and its energy and levels aren't settled. By this method a hole also traps itself in the perfect crystal, by 1.06 eV, so no more than the rest of its depth binds it to the defect. The hybrid ran only on its structures, so a level beside a charge of +2 and 0 isn't settled here either.", "As the Fermi level rises through the gap, the defect's charge seems to go from +3 to +1, then −1, then −2. (+3/+1) isn't settled, and came out 0.45 eV above the valence-band top and 4.60 eV below the conduction-band bottom. It takes more than one electron at once (negative U), and there the charge +2 lies 0.17 eV higher. (+1/−1) isn't settled, and came out 1.13 eV above the valence-band top and 3.92 eV below the conduction-band bottom. It takes more than one electron at once, but there the charge 0 lies 0.05 eV higher, so near that a negative U isn't shown. (−1/−2) lies 1.56 eV above the valence-band top and 3.49 eV below the conduction-band bottom.", "Counting from the valence-band top, the study from r²SCAN's energies, in the same gap, has (+3/+1) at 0.46 eV; (+1/−1) unsettled at 0.86 eV; (−1/−2) at 1.83 eV. That study's energy at a charge of −1 isn't plain r²SCAN's, whose self-interaction tends to spread a carrier. The trapped hole's energy is taken from its orbital, as calculated in the same structure without that carrier. Not all of that study's levels are settled.", "At a charge of −2, its 6 nearest O (at first 2.25 to 2.57 Å away) move about 0.15 Å outwards. At a charge of −1, with one unpaired electron and 80% of the atoms' spin on one O, its 6 nearest O (at first 2.25 to 2.57 Å away) move by up to 0.3 Å outwards and 0.1 Å inwards. At a charge of +1, with one unpaired electron and 91% of the atoms' spin on two O, its 6 nearest O (at first 2.25 to 2.57 Å away) move by up to 0.2 Å outwards and 0.3 Å inwards, and two O have formed a bond of 1.35 Å. At a charge of +3, with one unpaired electron and 96% of the atoms' spin on three O, one O atom nearby moves 2.7 Å, into the empty site, and then has 1 O at 1.20 Å, while one other O atom moves 2.0 Å towards the site.", "At a charge of +1, HSE06 leaves a force of 1.7 eV/Å, net of any in the perfect cell, on an atom, so that state might gain up to some tenths of an eV by relaxing. With self-interaction taken out, the study in r²SCAN traps a hole 1.83 eV from the valence-band top, at a charge of −1. Methods can differ by half an eV or more on such a carrier, even on one structure.", "At a charge of +2 at least one starting structure didn't settle, or rearranged the whole cell, and is left out. At a charge of 0 or above, the vacancy's holes can bond the anions around it in many ways. So further starting structures brought those anions together, or moved one towards the empty site. The most promising new structures, if any, were also relaxed in r²SCAN, and count where it finds them clearly lower. A still lower one isn't ruled out."]}, "run_times": {"this_property": ["Our DFT code, r²SCAN single point (16 atoms, 60 k-points): 14 s on 4 vCPUs (Intel Xeon).", "Our DFT code, HSE06 single point with band energies (16 atoms, 36 k-points, bands at 6 k-points): 74 s on 16 vCPUs (AMD EPYC).", "Our DFT code, r²SCAN single point with band energies (16 atoms, 120 k-points, bands at 4 k-points): 10 s on 16 vCPUs (AMD EPYC).", "Our DFT code, r²SCAN DFPT Γ-point phonons, permittivity and Born charges with their ground state (16 atoms, 60 k-points, further k-points of its own for the field's response): 32 s on 16 vCPUs (AMD EPYC).", "pydefect, finite-size charge corrections, 53 runs: 2 to 5 s each on 4 vCPUs, summing to 2.5 min.", "Its runs, timed or not, include those on the perfect crystal, and the semilocal search for the defect's structures."]}}